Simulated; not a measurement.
{"formula": "Zr3Pd4", "space_group": "R-3", "property": "phonon-limited electrical resistivity", "method": {"name": "An attempt at harmonic phonons and their coupling to the electrons by linear response in r²SCAN, without spin–orbit coupling, and then at the Boltzmann equation, whose result our own script scales to the converged plasma energy", "program": "dft", "known_error": "In our tests, several metals that have been made had an imaginary phonon in PBEsol, and of the 48 that didn't, three had one in r²SCAN."}, "notes": ["The DFT code relaxed the crystal again in r²SCAN, where its volume is the same. Linear response gave its harmonic phonons and their coupling to the electrons, on a mesh that stands for a supercell 12 Å wide. The electrons' smearing of 0.4 eV, with which the phonons were calculated, can hide a weak charge-density wave. For the sums over the Fermi surface, the phonons and their coupling were interpolated onto a much denser mesh."], "caution": "Some of these results are doubtful; see the notes after them.", "structure": {"cell": {"a": 12.562, "c": 5.549}, "sites": [["Zr", "18f", 0.0426, 0.2164, 0.2236], ["Pd", "3a", 0, 0, 0], ["Pd", "3b", 0, 0, 0.5], ["Pd", "18f", 0.054, 0.2695, 0.7078]], "relaxed_in": "r²SCAN", "starting_structure": "a calculated one from the Materials Project"}, "values": {"resistivity_300K_microohm_cm": null}, "ground_state": {"method": "r²SCAN", "program": "dft", "energy_above_hull_meV_per_atom": 19, "magnetic_order": "none"}, "notes_on_the_results": {"notes": ["No value is given. Its phonons are real at the calculated wavevectors but come out imaginary between them, as they do in a crystal that is nearly unstable, or on a mesh that is too coarse. No larger mesh was tried, by our limits on a calculation's memory and time.", "The run's numbers follow all the same. They may be far off.", "By the Boltzmann equation, phonons give a perfect crystal 118 μΩ cm at 300 K, as the inverse of its mean conductivity. It is 154 in the plane of a and b, and 81.0 along c.", "Carriers, in r²SCAN: a plasma energy of 2.74 eV, 0.55 states per eV per atom at the Fermi level, and a root mean square speed of 0.31 × 10⁶ m/s. The plasma energy is a root mean square over directions. It is 2.40 in the plane of a and b, and 3.32 along c.", "Scattering: λ = 0.77, and λ_tr = 0.79 with each collision counted by how much it turns the current. Half of λ_tr comes from phonons under 4.3 meV. The lifetime, by Drude's formula, is 5.51 fs.", "In μΩ cm, the resistivity is 1207 λ_tr over the square of the plasma energy in eV, times 0.99 for how fully 300 K excites the phonons, and times 0.94 for the rest: the current favours the states that scatter least, and the bands change within kT of the Fermi level. With only the temperature and the phonons' excitation changed, as in Ziman's formula, it rises by 0.341% per K at 300 K, and falls to 26.6 μΩ cm at 77 K, where that formula errs high. Half of the resistivity at 77 K comes from phonons under 3.8 meV.", "The mean free path, weighted by the current, is 1.99 nm. That is so short that a real crystal's resistivity would begin to saturate, below this value. A square wire 8 nm wide along c, the best of three directions at right angles, would have 95.2 μΩ cm, if its walls scatter every electron diffusely. Wires in other directions may differ: in our two tests on cubic metals, they gave up to 7% more in NiAl, and about twice as much in ReO₃.", "By Drude's formula, the resistivity is scaled from the plasma energy on the Fermi surface's mesh to the converged one. The mean free path isn't scaled, and its change with the mesh isn't given. With an eighth of the points on the mesh for the Fermi surface, the resistivity comes out within 1%, and the wire's differs by under 1%. The full mesh's density of states is within 3% of the converged one. The phonons' own mesh wasn't refined. The phonons were calculated directly at none of the wavevectors that would double the primitive cell, so an instability there could be missed. The usual correction of the interpolated phonons, from a finer mesh of k-points, couldn't be had, so they are interpolated plainly, which can put λ a fifth or more off."]}, "run_times": {"this_property": ["r²SCAN single point (14 atoms, 54 k-points): 10 s on 4 vCPUs (AMD EPYC).", "r²SCAN single point (14 atoms, 432 k-points): 13 s on 16 vCPUs (Intel Xeon).", "r²SCAN relaxation (14 atoms, 175 k-points, 3 steps): 12 s on 16 vCPUs (AMD EPYC).", "r²SCAN DFPT electron–phonon coupling with its ground state, Boltzmann resistivity and Eliashberg equations (14 atoms, 135 k-points, 5-point q-mesh, 2,560-point fine k- and q-mesh): 95 min on 60 vCPUs (Intel Xeon).", "Together these used 95 vCPU-hours."]}}